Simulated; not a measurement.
{"formula": "NbRhPd2", "space_group": "I4/mmm", "property": "orbital make-up of the electronic states", "method": {"name": "r²SCAN, with Löwdin's projections of the states", "program": "our DFT code", "known_error": "In our tests on 61 crystals, our DFT code and VASP agreed within 0.05 eV on a centre and 1 point on a share nine times in ten, but another choice of orbitals often changes a share by 10 to 60% of itself, and typically moves a centre by 0.1 eV, or by 0.3 for an early metal's d and 0.7 for a metal's p."}, "notes": ["Our DFT code projects the states on free atoms' orbitals, made orthogonal by Löwdin's method, and our own script averages over energy, so counts and shares are approximate.", "A shell's centre is the mean energy of the middle 80% of its filled states, over all its element's atoms, and its marks are the means around their 10% and 90% points. Its count includes its share of the bonds, so a formally empty shell has one too.", "Energies are from the Fermi level, and states are counted down to −12 eV, or −17 for Nb 4d. A shell may have gaps between its marks, so its centre is a mean and needn't be a level. Weight in a distant band can pull a mark far out, and the centre too.", "Densities of states are of both spins, and are converged to about 5%, except beside narrow peaks and in dips. Those at the Fermi level are averaged over about 0.1 eV, so beside a steep edge they take in its tail.", "The rest of the states lies in shells that aren't named, such as most elements' outer s, or in no orbital, as between the atoms. Most metals' empty p shells aren't projected on, so their neighbours' counts and shares take in part of that weight."], "structure": {"cell": {"a": 3.85, "c": 8.106}, "sites": [["Nb", "2a", 0, 0, 0], ["Rh", "2b", 0, 0, 0.5], ["Pd", "4d", 0, 0.5, 0.25]], "relaxed_in": "r²SCAN", "starting_structure": "a calculated one from the Alexandria database"}, "values": {"filled_shells": {"Nb 4d": {"electrons_per_atom": 4.0, "centre_eV": -3.06, "lower_mark_eV": -5.3, "upper_mark_eV": -0.7}, "Rh 4d": {"electrons_per_atom": 8.3, "centre_eV": -2.58, "lower_mark_eV": -5.0, "upper_mark_eV": -0.5}, "Pd 4d": {"electrons_per_atom": 9.2, "centre_eV": -3.37, "lower_mark_eV": -5.2, "upper_mark_eV": -1.2}}, "states_at_the_fermi_level_per_eV_per_atom": 0.46, "mean_states_per_eV_per_atom_in_ranges_from_the_fermi_level": {"−1.5 to 0 eV": 1.04, "−0.3 to 0 eV": 0.81, "0 to 0.3 eV": 0.53, "0 to 1.5 eV": 0.6}, "shares_at_the_fermi_level_percent": {"Rh 4d": 33, "Pd 4d": 25, "Nb 4d": 24, "the rest": 18}, "states_at_the_fermi_level_per_eV_per_atom_of_its_element": {"Nb 4d": 0.44, "Rh 4d": 0.6, "Pd 4d": 0.23}}, "ground_state": {"method": "r²SCAN", "program": "our DFT code", "energy_above_hull_meV_per_atom": 66, "magnetic_order": "none"}, "notes_on_the_results": {"notes": ["Within 1.5 eV of the Fermi level the density of states, per eV and atom and averaged over about 0.1 eV, is highest (1.48) at −0.35 eV. Within 1.5 eV of the Fermi level it is lowest (0.46) at the Fermi level."]}, "run_times": {"this_property": ["Our DFT code, r²SCAN single point with density of states (4 atoms, 10×10×10 k-mesh, 19×19×19 k-mesh for the density of states): 24 s on 4 vCPUs (Intel Xeon)."]}}